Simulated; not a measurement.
{"formula": "Mo3Si", "space_group": "Pm-3n", "property": "thermal expansion", "method": {"name": "the quasi-harmonic approximation to first order (Grüneisen's relation), by finite displacements in r²SCAN", "program": "The DFT code for the forces and stresses, with our own scripts for the phonons and their sums", "known_error": "In our test of r²SCAN on 24 metals, mostly elements, the mean coefficient near 300 K was typically 10% from the measured one, and nine in ten were within 27%."}, "notes": ["The phonons are frozen waves at 2 special wavevectors, in supercells of up to 16 atoms, with the crystal pulled and pushed by up to 0.8%.", "The modes and the stiffness are kept as at 0 K, so above 300 K a real crystal's coefficient usually rises further than these do.", "The full quasi-harmonic approximation, which lets the crystal soften as it swells and here, as a simplification, takes each frequency as a straight line in the strain, is no surer than the first order.", "In our test, a finer set of wavevectors typically moved the Grüneisen parameter of a group of modes by under 0.1, but by up to 0.4, and its mean frequency by up to 6%.", "The listed modes are at the volume of 0 K, and their Grüneisen parameters are for pressure from all sides. A single mode's is less sure than a group's, above all at a low frequency.", "Left out are defects, melting and other changes of phase, and any anharmonicity beyond the modes' shift with strain.", "A mean coefficient is over the directions, and at one temperature unless a range is named. The bulk moduli are Reuss's bound. Those at 0 and 300 K are the static lattice's at those temperatures' volumes, so they have only the softening that comes from swelling. The modes are grouped by frequency, and their Grüneisen parameters are weighted by heat capacity. Those, the thermal pressures and any compliances are at the volume of 0 K with zero-point motion, and the mean coefficient is the thermal pressure over three times the modulus there."], "structure": {"cell": {"a": 4.885}, "sites": [["Mo", "6c", 0.25, 0, 0.5], ["Si", "2a", 0, 0, 0]], "relaxed_in": "r²SCAN", "starting_structure": "a measured one from the Crystallography Open Database"}, "values": {"mean_linear_expansion_at_300_K_1e-6_per_K": 5.8, "mean_linear_expansion_by_temperature_1e-6_per_K": {"100 K": 2.8, "200 K": 5.0, "300 K": 5.8, "400 K": 6.1, "500 K": 6.2, "700 K": 6.4, "1000 K": 6.5, "1300 K": 6.6}, "mean_linear_expansion_from_300_to_1000_K_1e-6_per_K": 6.3, "fully_quasi_harmonic_expansion_at_300_K_1e-6_per_K": 5.9, "mean_gruneisen_parameter_at_300_K": 1.75, "mean_frequency_by_third_of_the_modes_cm-1": {"lowest": 154, "middle": 221, "highest": 316}, "gruneisen_parameter_by_third_of_the_modes": {"lowest": 1.6, "middle": 1.7, "highest": 2.0}, "part_of_mean_expansion_by_third_of_the_modes_1e-6_per_K": {"lowest": 1.8, "middle": 1.9, "highest": 2.0}, "thermal_pressure_at_300_K_MPa_per_K": 4.5, "zero_point_swelling_percent_of_volume": 0.33, "volume_at_300_K_Å3_per_atom": 14.66, "density_at_300_K_g_per_cm3": 8.94, "static_bulk_modulus_GPa": 264, "bulk_modulus_at_0_K_GPa": 261, "bulk_modulus_at_300_K_GPa": 258, "heat_capacity_at_constant_pressure_at_300_K_J_per_K_mol_atoms": 22.9, "specific_heat_at_300_K_J_per_g_K": 0.29, "electrons_part_of_heat_capacity_J_per_K_mol_atoms": 0.3, "calculated_wavevectors": [{"at": "X", "percent_of_zone": 50.0, "modes_as_cm-1_and_gruneisen_parameter": [[114, 1.4], [114, 1.4], [118, 1.2], [118, 1.2], [173, 1.46], [173, 1.46], [181, 2.07], [181, 2.07], [190, 1.4], [190, 1.4], [209, 2.01], [209, 2.01], [221, 1.29], [221, 1.29], [262, 1.68], [262, 1.68], [272, 2.34], [272, 2.34], [328, 2.06], [328, 2.06], [330, 2.0], [330, 2.0], [334, 2.08], [334, 2.08]]}, {"at": "M", "percent_of_zone": 50.0, "modes_as_cm-1_and_gruneisen_parameter": [[138, 1.5], [144, 1.4], [160, 1.9], [160, 1.9], [167, 1.8], [170, 1.4], [170, 1.4], [181, 2.04], [199, 1.61], [199, 1.61], [209, 2.06], [209, 2.06], [227, 2.03], [237, 1.51], [239, 1.8], [260, 1.65], [260, 1.65], [265, 2.14], [321, 2.04], [328, 2.05], [328, 2.05], [338, 1.9], [343, 1.85], [348, 2.07]]}]}, "measured": ["Measured: density 8.94 g/cm³ (cubic).", "Measured: density 8.9 g/cm³ (A15).", "Measured: density 8.97 g/cm³ (A15, X-ray).", "Measured: heat capacity 93.1 J/(mol K) (single crystal, 298 K).", "Measured: heat capacity 22.33 cal/(mol K) (293 K).", "Measured: heat capacity 93.12 J/(mol K) (295.99 K).", "Measured: linear thermal expansion coefficient 6.6 10⁻⁶/K (cubic, single crystal, 293 to 1073 K).", "Measured: linear thermal expansion coefficient 7.11 10⁻⁶/K (cubic).", "Measured: volume 14.58 Å³/atom (diffraction).", "Measured: volume 14.64 Å³/atom (diffraction)."], "ground_state": {"method": "r²SCAN", "program": "dft", "energy_above_hull_meV_per_atom": 0, "magnetic_order": "none"}, "notes_on_the_results": {"notes": ["The wavevectors were chosen by the learned potentials PET-OMAD and PET-MAD, which give 5.7 and 6.7 × 10⁻⁶/K for the mean coefficient, on structures that the potentials relaxed and DFT didn't. In our tests such a set typically missed a denser one's mean coefficient by 1%, and one time in ten by 4%.", "No mode at these wavevectors has a negative Grüneisen parameter.", "In DFT the crystal has no imaginary mode at the wavevectors that were calculated for these numbers, near the volume that zero-point motion gives it. The electrons are smeared by 0.25 eV, which can hide an instability that comes from states near the Fermi level. The crystal is stable throughout the zone in the learned potentials PET-OMAD, PET-MAD and PET-OMat, on structures that the potentials relaxed and DFT didn't.", "A separate calculation of its harmonic spectrum, by frozen waves, found no imaginary mode at its own wavevectors."]}, "run_times": {"this_property": ["The learned potential PET-OMAD, relaxation, and quasi-harmonic phonons in supercells (8-atom unit cell): 43 s on 4 vCPUs (Intel Xeon).", "The learned potential PET-MAD, relaxation, and quasi-harmonic phonons in supercells (8-atom unit cell): 82 s on 4 vCPUs (Intel Xeon).", "The learned potential PET-OMat, relaxation, and quasi-harmonic phonons in supercells (8-atom unit cell): 38 s on 4 vCPUs (Intel Xeon).", "r²SCAN single point, 16 runs: from 6 s (8 atoms, 686 k-points) to 83 s (16 atoms, 120 k-points) on 4 vCPUs, summing to 8.8 min.", "Together these used 46 vCPU-minutes."]}}